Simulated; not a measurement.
{"formula": "NbRuRhPt", "space_group": "Pmmm", "property": "relaxed structure and formation energy", "method": {"name": "r²SCAN", "program": "dft", "known_error": "On alloys and other crystals with few anions or none in our tests, it missed measured formation enthalpies by 0.05 eV per atom and volumes by 1.5% on average. Its competing phases and elements may have used any of our builds. Put on one zero, their energies agreed within 0.13 meV per atom in nine of ten, but about one magnetic run in fifty ended in another state."}, "notes": ["A learned potential took the relaxation's first steps, and DFT finished it. No distortion of lower symmetry was looked for, except any that an order of spins or orbitals brings, so the crystal may be unstable against one.", "The values with spin–orbit coupling rest on a further run, with no atom moved. All the others leave it out.", "The hull is built from a list of measured and predicted phases of these elements, in the same method. Most of those were relaxed by a learned potential and then loosely by DFT, which in a few left the potential's cell as it was.", "In our tests the cohesive energies of 22 transition metals missed by 0.4 eV per atom on average, and a compound carries its elements' errors in proportion.", "The states at the Fermi level are averaged over about 0.1 eV.", "The formation energy is relative to bcc Nb, hcp Ru, fcc Rh and fcc Pt.", "Our list of phases has no other structure of this formula, so none was compared."], "structure": {"cell": {"a": 3.815, "b": 3.884, "c": 3.986}, "sites": [["Nb", "1a", 0, 0, 0], ["Ru", "1f", 0.5, 0.5, 0], ["Rh", "1d", 0.5, 0, 0.5], ["Pt", "1g", 0, 0.5, 0.5]], "relaxed_in": "r²SCAN", "before_relaxation": {"source": "a calculated one from the Alexandria database", "space_group": "Pmmm", "cell": {"a": 3.852, "b": 3.919, "c": 4.016}, "sites": [["Nb", "1a", 0, 0, 0], ["Ru", "1f", 0.5, 0.5, 0], ["Rh", "1d", 0.5, 0, 0.5], ["Pt", "1g", 0, 0.5, 0.5]]}}, "values": {"formation_energy_eV_per_atom": -0.553, "energy_above_hull_meV_per_atom": 0, "cohesive_energy_eV_per_atom": 6.52, "band_gap_eV": 0.0, "states_at_fermi_level_per_eV_per_atom": 0.46, "unenhanced_sommerfeld_coefficient_mJ_per_K2_per_mol_of_atoms": 1.09, "density_g_per_cm3": 13.83, "volume_Å3_per_atom": 14.76, "magnetic_order": "none", "formation_energy_with_spin_orbit_eV_per_atom": -0.553, "band_gap_with_spin_orbit_eV": 0.0, "states_at_fermi_level_with_spin_orbit_per_eV_per_atom": 0.46, "dimensions_of_bonding": 3, "is_polar": false, "nearest_neighbours_Å": {"Nb–Ru": 2.72, "Rh–Pt": 2.72}, "neighbours": {"Nb": "4 Ru at 2.72 Å, 4 Rh at 2.76 Å and 4 Pt at 2.78 Å [cuboctahedron]", "Ru": "4 Nb at 2.72 Å, 4 Pt at 2.76 Å and 4 Rh at 2.78 Å [cuboctahedron]", "Rh": "4 Pt at 2.72 Å, 4 Nb at 2.76 Å and 4 Ru at 2.78 Å [cuboctahedron]", "Pt": "4 Rh at 2.72 Å, 4 Ru at 2.76 Å and 4 Nb at 2.78 Å [cuboctahedron]"}, "shortest_distances_of_other_pairs_Å": {"Nb–Nb": 3.81, "Ru–Ru": 3.81, "Rh–Rh": 3.81, "Pt–Pt": 3.81}, "lowest_mixture_of_other_formulas": [{"formula": "Nb2Ru3Pt3", "space_group": "Pmmm", "share_of_atoms": 0.667, "formation_energy_eV_per_atom": -0.538, "structure_is_from": "Alexandria"}, {"formula": "NbRh3", "space_group": "P6_3/mmc", "share_of_atoms": 0.333, "formation_energy_eV_per_atom": -0.582, "structure_is_from": "the Materials Project"}], "energy_above_that_mixture_meV_per_atom": -1}, "notes_on_the_results": {"notes": ["No lower state came from starting with parallel or opposed spins."]}, "run_times": {"relaxation_and_ground_state": ["The learned potential PET-MAD, first guess at the structure, which DFT may not use (4 atoms): 11 s on 4 vCPUs (AMD EPYC).", "r²SCAN single point, 13 runs: from 6 s (4 atoms, 560 k-points, light settings) to 18 s (8 atoms, 320 k-points, spin-polarised, light settings) on 4 vCPUs (AMD EPYC), summing to 2.3 min.", "r²SCAN relaxation (4 atoms, 640 k-points, 5 steps): 12 s on 4 vCPUs (AMD EPYC).", "r²SCAN relaxation (4 atoms, 3,456 k-points, 4 steps): 14 s on 16 vCPUs (AMD EPYC).", "r²SCAN single point with band energies (4 atoms, 686 k-points, bands at 576 k-points): 14 s on 4 vCPUs (AMD EPYC).", "r²SCAN single point with density of states (4 atoms, 2,662 k-points): 20 s on 4 vCPUs (AMD EPYC).", "r²SCAN+SOC single point with density of states (4 atoms, 2,662 k-points): 22 s on 16 vCPUs (AMD EPYC).", "Together these used 23 vCPU-minutes."]}}